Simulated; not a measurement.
{"formula": "SrZrV2O8", "space_group": "C2/m", "property": "band gap", "method": {"name": "HSE06, without phonons or spin–orbit coupling, but for the values that name the coupling", "program": "dft"}, "notes": ["HSE06's band edges were sought on its k-mesh, at points where the ground state's bands lie at or near their edges, and where its own levels pointed to a narrower gap. So a place that symmetry doesn't fix is usually taken from those bands, and is only rough.", "Coordinates of k are in the reciprocal axes of the conventional cell."], "structure": {"cell": {"a": 8.75, "b": 5.747, "c": 7.368, "beta": 91.09}, "sites": [["Sr", "2a", 0, 0, 0], ["Zr", "2c", 0, 0, 0.5], ["V", "4i", 0.3661, 0, 0.7278], ["O", "4i", 0.2318, 0, 0.5587], ["O", "4i", 0.2865, 0, 0.9282], ["O", "8j", 0.025, 0.2457, 0.2911]], "relaxed_in": "r²SCAN", "starting_structure": "a calculated one, made by putting other elements into a structure from the Materials Project or the Crystallography Open Database and relaxing it with the learned potential PET-OMat"}, "values": {"band_gap_eV": 4.49, "gap_type": "indirect", "valence_top_at": "zone-boundary point k = (0, 0, 0.5)", "conduction_bottom_at": "Γ", "least_direct_gap_eV": 4.58, "least_direct_gap_at": "near k = (0.04, 0, −0.35)", "band_gap_with_spin_orbit_eV": 4.49}, "ground_state": {"method": "r²SCAN", "program": "dft", "energy_above_hull_meV_per_atom": 4, "band_gap_eV": 3.37, "magnetic_order": "none"}, "notes_on_the_results": {"notes": ["Spin–orbit coupling doesn't change the gap in r²SCAN on this structure, and so is taken not to change HSE06's."], "on_the_method": {"known_error": "In our tests on 35 oxides of early transition metals to which it gave over 4 eV, HSE06's gap was always wider than the measured one, mostly an edge of absorption, by 1.0 eV on average."}}, "run_times": {"this_property": ["HSE06 single point with band energies (12 atoms, 36 k-points, bands at 5 k-points): 17 s on 16 vCPUs (AMD EPYC).", "r²SCAN+SOC single point with band energies (12 atoms, 48 k-points, with a search for the band edges over many further k-points): 11 s on 16 vCPUs (AMD EPYC).", "Together these used 7.5 vCPU-minutes.", "Of these, the runs added for a study of the band edges with spin–orbit coupling (methods run: r²SCAN+SOC) used 2.9 vCPU-minutes.", "A calculation may also rest on runs that weren't added for it."]}}